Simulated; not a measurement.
{"series": "Core levels after adsorption of the chlorosilanes on amorphous HfO₂ with 6.7 OH per nm²", "what_changes": "the number of Cl", "about": "These values are gathered from the members' own records, and the series may have further members that aren't given here. A pair of members is compared in the methods that have both. The methods disagree on it if two put it in opposite orders, each by more than any stated margin, and it's otherwise too close to tell if one is within that margin. Signs are counted likewise. A percentage is null where the mean size is within the margin. Agreement between methods doesn't show that they're right.", "quantities": [{"quantity": "Si 2p3/2 binding energy from the clean face's vacuum level, in eV", "methods_and_checks": ["Plane-wave PAW DFT in VASP 6.6.1, as the difference of total energies with and without a core hole, corrected on a surface for the hole's periodic images. Each functional takes the same structure, which r²SCAN+rVV10 in our DFT code relaxed, mostly from a learned potential's proposal. Each element's binding energies are tied to one measured line, so the functionals' agreement on their size shows little, and it's their changes between members that test them. The runs have a frozen core, and on our test molecules r²SCAN's 2p shifts of Al, Si, P and S were on average 6 to 7% larger than all-electron PySCF's, by up to 0.6 eV, and some metals' were off by as large a share or more. A small shift whose initial- and final-state parts nearly cancel can be off by a larger one. A member with unlike atoms of an element gives the sort that its note names. Unless the quantity names an element, that atom can be of another element from one member to the next, as the one that binds comes first. Outside metals each face has its own zero, its vacuum level, so a change of binding energy between faces includes that of their potentials, and spectra wouldn't show it as it stands. Members can differ in their site and coverage, and their own records have the known errors."], "members": [{"member": "SiH3Cl", "note": "2p3/2 of Si in SiH3Cl, bonded to 3 H and Cl, and to O of the surface; its sort is unchecked against measurements", "r²SCAN": 105.7, "HSE06": 105.79, "PBEsol": 105.55}, {"member": "SiCl4", "note": "2p3/2 of Si in SiCl4, bonded to 4 Cl, and to 2 O of the surface; its sort is unchecked against measurements", "r²SCAN": 107.71, "HSE06": 107.83, "PBEsol": 107.44}], "agreement": {"margin": 0.1, "all methods": {"on_each_member's_sign": {"agree": 2, "disagree": 0}, "on_each_pair's_order": {"agree": 1, "disagree": 0}}, "HSE06 against r²SCAN": {"on_each_member's_sign": {"agree": 2, "disagree": 0}, "on_each_pair's_order": {"agree": 1, "disagree": 0}, "mean_difference": 0.105, "mean_absolute_difference_as_percent_of_the_mean_size": 0.1, "mean_absolute_difference_in_changes_between_members_as_percent_of_their_mean_size": 1.5}, "PBEsol against r²SCAN": {"on_each_member's_sign": {"agree": 2, "disagree": 0}, "on_each_pair's_order": {"agree": 1, "disagree": 0}, "mean_difference": -0.21, "mean_absolute_difference_as_percent_of_the_mean_size": 0.2, "mean_absolute_difference_in_changes_between_members_as_percent_of_their_mean_size": 6.0}}}, {"quantity": "shift of the named atom's line from the free molecule's, in eV", "methods_and_checks": ["Plane-wave PAW DFT in VASP 6.6.1, as the difference of total energies with and without a core hole, corrected on a surface for the hole's periodic images. Each functional takes the same structure, which r²SCAN+rVV10 in our DFT code relaxed, mostly from a learned potential's proposal. Each element's binding energies are tied to one measured line, so the functionals' agreement on their size shows little, and it's their changes between members that test them. The runs have a frozen core, and on our test molecules r²SCAN's 2p shifts of Al, Si, P and S were on average 6 to 7% larger than all-electron PySCF's, by up to 0.6 eV, and some metals' were off by as large a share or more. A small shift whose initial- and final-state parts nearly cancel can be off by a larger one. A member with unlike atoms of an element gives the sort that its note names. Unless the quantity names an element, that atom can be of another element from one member to the next, as the one that binds comes first. Outside metals each face has its own zero, its vacuum level, so a change of binding energy between faces includes that of their potentials, and spectra wouldn't show it as it stands. Members can differ in their site and coverage, and their own records have the known errors."], "members": [{"member": "SiH3Cl", "note": "2p3/2 of Si in SiH3Cl, bonded to 3 H and Cl, and to O of the surface; counted from free SiH3Cl's Si bonded to 3 H and Cl; its sort is unchecked against measurements", "r²SCAN": -2.35, "HSE06": -2.28, "PBEsol": -2.44}, {"member": "SiCl4", "note": "2p3/2 of Si in SiCl4, bonded to 4 Cl, and to 2 O of the surface; counted from free SiCl4's Si bonded to 4 Cl; its sort is unchecked against measurements", "r²SCAN": -2.49, "HSE06": -2.45, "PBEsol": -2.55}], "agreement": {"margin": 0.1, "all methods": {"on_each_member's_sign": {"agree": 2, "disagree": 0}, "on_each_pair's_order": {"agree": 1, "disagree": 0}}, "HSE06 against r²SCAN": {"on_each_member's_sign": {"agree": 2, "disagree": 0}, "on_each_pair's_order": {"agree": 1, "disagree": 0}, "mean_difference": 0.055, "mean_absolute_difference_as_percent_of_the_mean_size": 2.3, "mean_absolute_difference_in_changes_between_members_as_percent_of_their_mean_size": 21.4}, "PBEsol against r²SCAN": {"on_each_member's_sign": {"agree": 2, "disagree": 0}, "on_each_pair's_order": {"agree": 1, "disagree": 0}, "mean_difference": -0.075, "mean_absolute_difference_as_percent_of_the_mean_size": 3.1, "mean_absolute_difference_in_changes_between_members_as_percent_of_their_mean_size": 21.4}}}, {"quantity": "Cl 2p3/2 binding energy from the clean face's vacuum level, in eV", "methods_and_checks": ["Plane-wave PAW DFT in VASP 6.6.1, as the difference of total energies with and without a core hole, corrected on a surface for the hole's periodic images. Each functional takes the same structure, which r²SCAN+rVV10 in our DFT code relaxed, mostly from a learned potential's proposal. Each element's binding energies are tied to one measured line, so the functionals' agreement on their size shows little, and it's their changes between members that test them. The runs have a frozen core, and on our test molecules r²SCAN's 2p shifts of Al, Si, P and S were on average 6 to 7% larger than all-electron PySCF's, by up to 0.6 eV, and some metals' were off by as large a share or more. A small shift whose initial- and final-state parts nearly cancel can be off by a larger one. A member with unlike atoms of an element gives the sort that its note names. Unless the quantity names an element, that atom can be of another element from one member to the next, as the one that binds comes first. Outside metals each face has its own zero, its vacuum level, so a change of binding energy between faces includes that of their potentials, and spectra wouldn't show it as it stands. Members can differ in their site and coverage, and their own records have the known errors."], "members": [{"member": "SiH3Cl", "note": "2p3/2 of Cl in SiH3Cl, bonded to Si; its sort is unchecked against measurements", "r²SCAN": 202.75, "HSE06": 202.72, "PBEsol": 202.79}, {"member": "SiCl4", "note": "2p3/2 of Cl in SiCl4, bonded to Si, and to Hf of the surface; its sort is unchecked against measurements", "r²SCAN": 203.11, "HSE06": 203.13, "PBEsol": 203.12}], "agreement": {"margin": 0.1, "all methods": {"on_each_member's_sign": {"agree": 2, "disagree": 0}, "on_each_pair's_order": {"agree": 1, "disagree": 0}}, "HSE06 against r²SCAN": {"on_each_member's_sign": {"agree": 2, "disagree": 0}, "on_each_pair's_order": {"agree": 1, "disagree": 0}, "mean_difference": -0.005, "mean_absolute_difference_as_percent_of_the_mean_size": 0.0, "mean_absolute_difference_in_changes_between_members_as_percent_of_their_mean_size": 13.9}, "PBEsol against r²SCAN": {"on_each_member's_sign": {"agree": 2, "disagree": 0}, "on_each_pair's_order": {"agree": 1, "disagree": 0}, "mean_difference": 0.025, "mean_absolute_difference_as_percent_of_the_mean_size": 0.0, "mean_absolute_difference_in_changes_between_members_as_percent_of_their_mean_size": 8.3}}}, {"quantity": "shift from the substrate's own line, of a surface atom that the species has changed, in eV", "methods_and_checks": ["Plane-wave PAW DFT in VASP 6.6.1, as the difference of total energies with and without a core hole, corrected on a surface for the hole's periodic images. Each functional takes the same structure, which r²SCAN+rVV10 in our DFT code relaxed, mostly from a learned potential's proposal. Each element's binding energies are tied to one measured line, so the functionals' agreement on their size shows little, and it's their changes between members that test them. The runs have a frozen core, and on our test molecules r²SCAN's 2p shifts of Al, Si, P and S were on average 6 to 7% larger than all-electron PySCF's, by up to 0.6 eV, and some metals' were off by as large a share or more. A small shift whose initial- and final-state parts nearly cancel can be off by a larger one. A member with unlike atoms of an element gives the sort that its note names. Unless the quantity names an element, that atom can be of another element from one member to the next, as the one that binds comes first. Outside metals each face has its own zero, its vacuum level, so a change of binding energy between faces includes that of their potentials, and spectra wouldn't show it as it stands. Members can differ in their site and coverage, and their own records have the known errors."], "members": [{"member": "SiH3Cl", "note": "1s of surface O bonded to 3 Hf, and to Si of the species; its sort is unchecked against measurements", "r²SCAN": 0.94, "HSE06": 0.93, "PBEsol": 0.84}, {"member": "SiCl4", "note": "4f7/2 of surface Hf bonded to 6 O, and to Cl of the species; its sort is unchecked against measurements", "r²SCAN": 0.56, "HSE06": 0.6, "PBEsol": 0.51}], "agreement": {"margin": 0.1, "all methods": {"on_each_member's_sign": {"agree": 2, "disagree": 0}, "on_each_pair's_order": {"agree": 1, "disagree": 0}}, "HSE06 against r²SCAN": {"on_each_member's_sign": {"agree": 2, "disagree": 0}, "on_each_pair's_order": {"agree": 1, "disagree": 0}, "mean_difference": 0.015, "mean_absolute_difference_as_percent_of_the_mean_size": 3.3, "mean_absolute_difference_in_changes_between_members_as_percent_of_their_mean_size": 13.2}, "PBEsol against r²SCAN": {"on_each_member's_sign": {"agree": 2, "disagree": 0}, "on_each_pair's_order": {"agree": 1, "disagree": 0}, "mean_difference": -0.075, "mean_absolute_difference_as_percent_of_the_mean_size": 10.0, "mean_absolute_difference_in_changes_between_members_as_percent_of_their_mean_size": 13.2}}}]}